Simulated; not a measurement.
{"formula": "SrMgSn6", "space_group": "Amm2", "property": "orbital make-up of the electronic states", "method": {"name": "r²SCAN, with Löwdin's projections of the states", "program": "our DFT code", "known_error": "In our tests on 61 crystals, our DFT code and VASP agreed within 0.05 eV on a centre and 1 point on a share nine times in ten, but another choice of orbitals often changes a share by 10 to 60% of itself, and typically moves a centre by 0.1 eV, or by 0.3 for an early metal's d and 0.7 for a metal's p."}, "notes": ["Our DFT code projects the states on free atoms' orbitals, made orthogonal by Löwdin's method, and our own script averages over energy, so counts and shares are approximate.", "A shell's centre is the mean energy of the middle 80% of its filled states, over all its element's atoms, and its marks are the means around their 10% and 90% points. Its count includes its share of the bonds, so a formally empty shell has one too.", "Energies are from the Fermi level, and states are counted down to −17 eV. A shell may have gaps between its marks, so its centre is a mean and needn't be a level. Weight in a distant band can pull a mark far out, and the centre too.", "Densities of states are of both spins, and are converged to about 5%, except beside narrow peaks and in dips. Those at the Fermi level are averaged over about 0.1 eV, so beside a steep edge they take in its tail.", "The rest of the states lies in shells that aren't named, such as most elements' outer s, or in no orbital, as between the atoms. Most metals' empty p shells aren't projected on, so their neighbours' counts and shares take in part of that weight.", "The empty d shell of Sr is projected on for the shares, and not for the counts.", "The d shell of Sr is wide enough to take in part of the neighbours' states, so its weight at the Fermi level can be too high.", "These states are calculated without spin–orbit coupling, which would split Sn 5p.", "The remaining notes are on the crystal's structure and ground state.", "r²SCAN puts grey tin, the reference for Sn, about 0.1 eV per atom too far below white tin, the metal (against the real difference in Mehl et al., arXiv:2010.07168). So a metal's formation energy can be about 0.1 eV too high for each Sn atom, as our fit to measured intermetallics also finds, with a wide scatter. That changes its energy above the hull only where elemental Sn is a competing phase."], "values": {"filled_shells": {"Sn 5s": {"electrons_per_atom": 1.6, "centre_eV": -6.89, "lower_mark_eV": -9.8, "upper_mark_eV": -2.3}, "Sn 5p": {"electrons_per_atom": 2.7, "centre_eV": -2.79, "lower_mark_eV": -7.5, "upper_mark_eV": -0.6}}, "states_at_the_fermi_level_per_eV_per_atom": 0.42, "mean_states_per_eV_per_atom_in_ranges_from_the_fermi_level": {"−1.5 to 0 eV": 0.46, "−0.3 to 0 eV": 0.42, "0 to 0.3 eV": 0.39, "0 to 1.5 eV": 0.45}, "shares_at_the_fermi_level_percent": {"Sn 5p": 72, "Sn 5s": 11, "Sr 4d": 9, "the rest": 7}, "states_at_the_fermi_level_per_eV_per_atom_of_its_element": {"Sr 4d": 0.32, "Sn 5s": 0.063, "Sn 5p": 0.41}}, "structure": {"cell": {"a": 4.529, "b": 8.619, "c": 11.874}, "sites": [["Sr", "2a", 0, 0, 0], ["Mg", "2b", 0.5, 0, 0.2638], ["Sn", "2a", 0, 0, 0.456], ["Sn", "2b", 0.5, 0, 0.7816], ["Sn", "4d", 0, 0.2399, 0.2622], ["Sn", "4e", 0.5, 0.218, 0.5853]], "relaxed_in": "r²SCAN", "starting_structure": "a calculated one from the Alexandria database"}, "ground_state": {"method": "r²SCAN", "program": "our DFT code", "energy_above_hull_meV_per_atom": 139, "magnetic_order": "none"}, "notes_on_the_results": {"notes": ["Within 1.5 eV of the Fermi level the density of states, per eV and atom and averaged over about 0.1 eV, is highest (0.57) at +1.40 eV. Within 1.5 eV of the Fermi level it is lowest (0.36) at +0.40 eV."]}, "run_times": {"this_property": ["Our DFT code, r²SCAN single point with density of states, 2 runs (8 atoms, 200 k-points, 1,500-point k-mesh for the density of states): 43 to 45 s each on 16 vCPUs (AMD EPYC).", "Of these, the runs added for the analysis of the shells (methods run: r²SCAN) used 12 vCPU-minutes.", "Of these, the runs added for the analysis of the Fermi level (methods run: r²SCAN) used 11 vCPU-minutes.", "A calculation may also rest on runs that weren't added for it."]}}